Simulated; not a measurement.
{"formula": "SrCu2GeS4", "space_group": "P3_221", "property": "electric field gradients and quadrupole couplings", "method": {"name": "r²SCAN", "program": "our DFT code", "known_error": "In our tests on 74 crystals, 83 quadrupole couplings of various elements lay typically 10% from the measured ones, and within 25% four times in five, though small ones can be far off."}, "notes": ["The gradients are for atoms at rest. Vzz is the tensor's principal value of largest size. A coupling is the size of eQVzz/h, for the isotope's tabulated quadrupole moment Q (Stone, IAEA, INDC(NDS)-0833, 2021). A site's number counts its element's sites in the structure's order.", "The remaining notes are on the crystal's structure and ground state.", "r²SCAN puts Cu's and Ag's filled d levels too high, so such a compound's gap is typically 0.6 to 1.1 eV too narrow, and can close."], "values": {"sites": {"Sr": {"Vzz_1e21_V_per_m2": 3.55, "asymmetry": 0.2, "isotope": "87Sr", "quadrupole_coupling_size_MHz": 26.2, "highest_NQR_line_MHz": 4.35}, "Cu": {"Vzz_1e21_V_per_m2": -2.26, "asymmetry": 0.77, "Vzz_axis": "towards a neighbouring S", "isotope": "63Cu", "quadrupole_coupling_size_MHz": 12.0, "highest_NQR_line_MHz": 6.58}, "Ge": {"Vzz_1e21_V_per_m2": -1.65, "asymmetry": 0.71, "isotope": "73Ge", "quadrupole_coupling_size_MHz": 7.83, "highest_NQR_line_MHz": 1.25}, "S1": {"Vzz_1e21_V_per_m2": 12.8, "asymmetry": 0.53, "isotope": "33S", "quadrupole_coupling_size_MHz": 21.5, "highest_NQR_line_MHz": 11.3}, "S2": {"Vzz_1e21_V_per_m2": 12.5, "asymmetry": 0.62, "isotope": "33S", "quadrupole_coupling_size_MHz": 21.1, "highest_NQR_line_MHz": 11.2}}}, "structure": {"cell": {"a": 6.138, "c": 15.208}, "sites": [["Sr", "3a", 0.4454, 0, "2/3"], ["Cu", "6c", 0.0752, 0.4237, 0.5782], ["Ge", "3b", 0.2854, 0, "1/6"], ["S", "6c", 0.0371, 0.5277, 0.948], ["S", "6c", 0.1022, 0.7674, 0.5022]], "relaxed_in": "r²SCAN", "starting_structure": "a measured one from the Crystallography Open Database"}, "ground_state": {"method": "r²SCAN", "program": "our DFT code", "energy_above_hull_meV_per_atom": 0, "magnetic_order": "none"}, "notes_on_the_results": {"notes": ["By Löwdin's projections, Cu's d orbitals hold 9.79 electrons, and dxy + dx²−y² − (dxz + dyz)/2 − dz² is +0.02, with z along the axis of Vzz. These counts move charge from anions to cations, so they compare only between sites with like neighbours, and to about 0.03 electron. A positive imbalance makes Vzz more positive, but uneven p orbitals, which aren't counted, often outweigh it.", "The remaining notes are on the crystal's structure and ground state.", "The crystal's relaxation began in space group P3_2 with 24 atoms in the primitive cell, and ended within 0.03 Å of the higher symmetry of space group P3_221.", "An estimate puts this formula's other structure higher. It rests on a stored DFT result in ABINIT's r²SCAN, shifted by a fit to the scale of our DFT code's r²SCAN. Only the shift depends on a structure that a learned potential relaxed."]}, "run_times": {"this_property": ["Our DFT code, r²SCAN single point with electric field gradients (24 atoms, 72 k-points): 19 s on 16 vCPUs (AMD EPYC).", "Our DFT code, r²SCAN single point (24 atoms, 72 k-points): 18 s on 16 vCPUs (AMD EPYC).", "Together these used 9.9 vCPU-minutes."]}}